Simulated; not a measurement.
{"formula": "Mg5Rh4Pd", "space_group": "P4/mmm", "property": "optical response and colour of a metal", "method": {"name": "r²SCAN", "program": "dft", "known_error": "In our tests on 21 metals, its reflectance near 633 nm missed the measured one by 4 percentage points in the median, but by 19 to 28 in copper, TiN and AuAl₂, and in an earlier test by 38 in VN."}, "notes": ["The spectrum is that of independent particles, without local fields or spin–orbit coupling. The free electrons' damping isn't calculated, but taken as 0.1 eV. The transitions between bands are smeared by 0.1 eV, and their lifetimes, which would smooth peaks and dips, are left out.", "A reflectance is a flat surface's at normal incidence, and the colour is that of its mirror reflection in daylight. They and ε are means over polarisations. The film is free-standing and has that mean ε, and the sunlight is AM1.5G. The sphere is far smaller than the wavelength, and a value for a range is a mean over photon energy.", "The lowest plasmon is taken as the first energy at which ε₁ rises through zero with an ε₂ under 2, or under 5 if that zero is sharp. The strongest peak of energy loss can lie far higher. Over 8 eV ε₁ often grazes zero, so the plasmon can be many eV wide, and another zero could have counted. Its energy hasn't been tested against measurement."], "structure": {"cell": {"a": 3.105, "c": 15.477}, "sites": [["Mg", "1a", 0, 0, 0], ["Mg", "2g", 0, 0, 0.1979], ["Mg", "2g", 0, 0, 0.3949], ["Rh", "2h", 0.5, 0.5, 0.0988], ["Rh", "2h", 0.5, 0.5, 0.2978], ["Pd", "1d", 0.5, 0.5, 0.5]], "relaxed_in": "r²SCAN", "starting_structure": "a calculated one from the Alexandria database"}, "values": {"unscreened_plasma_energy_of_free_electrons_eV": 6.02, "least_unscreened_plasma_energy_over_polarisations_eV": 5.11, "polarisation_of_plasmon_and_onset": "across c", "lowest_plasmon_eV": 15.11, "interband_onset_eV": null, "reflectance_percent": {"450 nm": 53, "550 nm": 59, "633 nm": 62, "650 nm": 61}, "permittivity_at_633_nm": {"ε1": -7.9, "ε2": 15}, "interband_ε2": {"0.5 eV": 57, "0.75 eV": 37, "1 eV": 19, "1.25 eV": 13, "1.5 eV": 13, "2 eV": 14, "3 eV": 7.9, "5 eV": 5.5}, "plasmonic_quality_−ε1/ε2_at_633_nm": 0.54, "colour_CIELAB": {"L*": 81, "a*": 1, "b*": 5, "C*": 5}, "sunlight_absorbed_by_an_opaque_piece_percent": 32, "daylight_through_a_10_nm_film_percent": 33, "width_of_hyperbolic_range_eV": 0.0, "absorption_of_a_small_sphere_in_water_um2_per_um3": {"400 to 700 nm": 25, "700 to 1350 nm": 5.8}, "mean_interband_ε2_from_800_to_2500_nm": 25}, "ground_state": {"method": "r²SCAN", "program": "dft", "energy_above_hull_meV_per_atom": 2, "magnetic_order": "none"}, "notes_on_the_results": {"notes": ["The free electrons' plasma energy is 6.02 eV (6.4 across c and 5.1 along c). The plasmon is given for light polarised across c, where the crystal conducts best. That polarisation's ε₁ first rises through zero at 6.89 eV, but with an ε₂ of 2.1 that is too damped to count as a plasmon. With such a loss a zero counts only if its width is under a fifth of its energy, and this one's width is 2.61 eV. The lowest zero that is sharp, or has little loss, is the plasmon at 15.11 eV.", "For light polarised across c, the ε₂ of the transitions between bands is already over 1 at 0.3 eV, the lowest energy that is looked at, so no onset is given. A clear window, in which it stays under 1 just above the plasmon, is looked for only where the plasmon lies under 5 eV.", "At 633 nm, depending on the polarisation, it reflects 61% across c and 63% along c, a contrast of 2 points.", "The absorption of a small sphere of it in water has no strong, clear peak between 0.5 and 5 eV, but rises to 81 μm² per μm³ by 5 eV. The sphere's plasmon needs ε₁ near −3.5 and a small ε₂."]}, "run_times": {"this_property": ["r²SCAN single point with independent-particle optics (10 atoms, 392 k-points, 141 bands, k·p interpolation between the k-points): 1.7 min on 4 vCPUs (AMD EPYC)."]}}